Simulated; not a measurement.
{"formula": "LaGeSi", "space_group": "I-4m2", "property": "relaxed structure and formation energy", "method": {"name": "r²SCAN", "program": "dft", "known_error": "On alloys and other crystals with few anions or none in our tests, it missed measured formation enthalpies by 0.05 eV per atom and volumes by 1.5% on average. Its competing phases and elements may have used any of our builds. Put on one zero, their energies agreed within 0.13 meV per atom in nine of ten, but about one magnetic run in fifty ended in another state."}, "notes": ["A learned potential took the relaxation's first steps, and DFT finished it. No distortion of lower symmetry was looked for, except any that an order of spins or orbitals brings, so the crystal may be unstable against one.", "The hull is built from a list of measured and predicted phases of these elements, in the same method. Most of those were relaxed by a learned potential and then loosely by DFT, which in a few left the potential's cell as it was.", "The states at the Fermi level are averaged over about 0.1 eV.", "A label such as La1 counts that element's sites, in the structure's order.", "The formation energy is relative to double hcp La, diamond Ge and diamond Si."], "values": {"formation_energy_eV_per_atom": -0.711, "energy_above_hull_meV_per_atom": 27, "cohesive_energy_eV_per_atom": 4.87, "band_gap_eV": 0.0, "states_at_fermi_level_per_eV_per_atom": 0.51, "unenhanced_sommerfeld_coefficient_mJ_per_K2_per_mol_of_atoms": 1.2, "density_g_per_cm3": 5.77, "volume_Å3_per_atom": 22.97, "magnetic_order": "none", "dimensions_of_bonding": 3, "is_polar": false, "nearest_neighbours_Å": {"Si–Si": 2.35, "Ge–Si": 2.48, "La–Ge": 3.23}, "neighbours": {"La1": "8 Ge at 3.31 Å and 4 Si at 3.32 Å", "La2": "4 Ge at 3.23 Å and 8 Si at 3.27 Å", "Ge": "2 Si at 2.48 Å, 1 Ge at 2.58 Å and 6 La (2 at 3.23 and 4 at 3.31 Å)", "Si": "1 Si at 2.35 Å, 2 Ge at 2.48 Å and 6 La (4 at 3.27 and 2 at 3.32 Å)"}, "lowest_mixture_of_other_formulas": [{"formula": "La3Ge5", "space_group": "Fdd2", "share_of_atoms": 0.533, "formation_energy_eV_per_atom": -0.855, "structure_is_from": "the Materials Project"}, {"formula": "LaSi2", "space_group": "I4_1/amd", "share_of_atoms": 0.4, "formation_energy_eV_per_atom": -0.705, "structure_is_from": "the Materials Project"}, {"formula": "Si", "share_of_atoms": 0.067}], "energy_above_that_mixture_meV_per_atom": 27}, "structure": {"cell": {"a": 4.318, "c": 14.782}, "sites": [["La", "2a", 0, 0, 0], ["La", "2c", 0, 0.5, 0.25], ["Ge", "4e", 0, 0, 0.4127], ["Si", "4f", 0, 0.5, 0.6704]], "relaxed_in": "r²SCAN", "before_relaxation": {"source": "a calculated one from the Open Quantum Materials Database", "space_group": "I-4m2", "cell": {"a": 4.267, "c": 15.091}, "sites": [["La", "2a", 0, 0, 0], ["La", "2c", 0, 0.5, 0.25], ["Ge", "4e", 0, 0, 0.4137], ["Si", "4f", 0, 0.5, 0.6714]]}}, "notes_on_the_results": {"notes": ["Another structure of this formula, one from OQMD in space group Imma, lies 10 meV per atom below the crystal. That structure has a formation energy of −0.721 eV per atom and 22.9 Å³ per atom, and is listed with 6 atoms in its primitive cell. On its own mesh of k-points, that structure's gap is zero in r²SCAN.", "No lower state came from starting with parallel or opposed spins."]}, "run_times": {"relaxation_and_ground_state": ["The learned potential PET-MAD, first guess at the structure, which DFT may not use (6 atoms): 13 s on 4 vCPUs (Intel Xeon).", "r²SCAN single point, 10 runs: from 12 s (6 atoms, 243 k-points, light settings) to 37 s (12 atoms, 128 k-points, spin-polarised, light settings) on 4 vCPUs (Intel Xeon), summing to 3.3 min.", "r²SCAN single point, 3 runs (12 atoms, spin-polarised, light settings): from 7 s (144 k-points) to 10 s (128 k-points) on 16 vCPUs (AMD EPYC), summing to 26 s.", "r²SCAN relaxation (6 atoms, 288 k-points, 9 steps): 39 s on 4 vCPUs (Intel Xeon).", "r²SCAN relaxation (6 atoms, 800 k-points, 5 steps): 12 s on 16 vCPUs (AMD EPYC).", "r²SCAN single point with band energies (6 atoms, 400 k-points, bands at 172 k-points): 45 s on 4 vCPUs (Intel Xeon).", "Together these used 30 vCPU-minutes."]}}